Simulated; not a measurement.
{"formula": "AgCrNpO6", "space_group": "P-31c", "property": "relaxed structure and formation energy", "method": {"name": "r²SCAN", "program": "dft", "known_error": "On compounds of Pa to Cm in our tests, with or without rVV10, it missed over 50 measured formation enthalpies by 0.07 to 0.08 eV per atom and 147 volumes by 2.2% on average."}, "notes": ["A learned potential took the relaxation's first steps, and DFT finished it. No distortion of lower symmetry was looked for, except any that an order of spins or orbitals brings, so the crystal may be unstable against one.", "The values with spin–orbit coupling rest on a further run, with no atom moved and the spins started along c. All the others leave it out. With Pa to Cm we haven't tested the coupling's effect on the formation energy against measurement, and it can differ much between functionals and between programs.", "The hull is built from a list of measured and predicted phases of these elements, in the same method. Most of those were relaxed by a learned potential and then loosely by DFT, which in a few left the potential's cell as it was.", "In our tests the cohesive energies of 22 transition metals missed by 0.4 eV per atom on average, and a compound carries its elements' errors in proportion.", "In our tests the cohesive energies of Th to Cm missed by up to 1 eV per atom.", "Our list of phases has no other structure of this formula, so none was compared.", "A partly filled 5f shell has several states in r²SCAN, and a calculation can end in one that is up to 0.1 eV per atom above the lowest, with another gap and another ranking of the magnetic orders.", "The moments on neptunium are the spins alone, without the orbital moment, which opposes the spin and is usually as large or larger. The real moments on neptunium, and their order, may be quite different, or they may vanish.", "Neptunium has no stable isotope, so this crystal is radioactive.", "Without a U, r²SCAN can turn an insulating oxide or halide with moments into a metal.", "r²SCAN can give a metal moments that are too large, or that the real one lacks, and can choose the wrong order."], "caution": "Some of these results are doubtful; see the notes after them.", "values": {"formation_energy_eV_per_atom": -2.027, "energy_above_hull_meV_per_atom": 112, "cohesive_energy_eV_per_atom": 5.11, "band_gap_eV": 0.0, "states_at_fermi_level_per_eV_per_atom": 0.25, "unenhanced_sommerfeld_coefficient_mJ_per_K2_per_mol_of_atoms": 0.58, "density_g_per_cm3": 7.28, "volume_Å3_per_atom": 12.49, "magnetic_order": "ferrimagnetic", "kind_of_order_is_decided_in_this_method": true, "net_moment_μB_per_formula_unit": 2.0, "formation_energy_with_spin_orbit_eV_per_atom": -2.061, "band_gap_with_spin_orbit_eV": 0.0, "states_at_fermi_level_with_spin_orbit_per_eV_per_atom": 0.29, "dimensions_of_bonding": 3, "is_polar": false, "nearest_neighbours_Å": {"Cr–O": 1.89, "Np–O": 2.05, "Ag–O": 2.33}, "neighbours": {"Ag": "6 O at 2.33 Å [AgO₆ octahedron]", "Cr": "6 O at 1.89 Å [CrO₆ octahedron, angles 83 to 93°]", "Np": "6 O at 2.05 Å [NpO₆ octahedron, angles 75 to 97°]", "O": "1 Cr at 1.89 Å, 1 Np at 2.05 Å and 1 Ag at 2.33 Å"}, "shortest_distances_of_other_pairs_Å": {"Cr–Np": 3.04, "Ag–Cr": 3.84, "Ag–Np": 3.84}, "lowest_mixture_of_other_formulas": [{"formula": "NpO3", "space_group": "I4/mcm", "share_of_atoms": 0.444, "formation_energy_eV_per_atom": -2.971, "structure_is_by_analogy": true}, {"formula": "Ag2CrO4", "space_group": "Pnma", "share_of_atoms": 0.389, "formation_energy_eV_per_atom": -1.17, "structure_is_from": "the Materials Project"}, {"formula": "CrO2", "space_group": "P4_2/mnm", "share_of_atoms": 0.167, "formation_energy_eV_per_atom": -2.185, "structure_is_from": "the Materials Project"}], "energy_above_that_mixture_meV_per_atom": 112}, "structure": {"cell": {"a": 5.263, "c": 9.371}, "sites": [["Ag", "2b", 0, 0, 0], ["Cr", "2c", "1/3", "2/3", 0.25], ["Np", "2d", "2/3", "1/3", 0.25], ["O", "12i", 0.023, 0.3777, 0.1391]], "relaxed_in": "r²SCAN", "before_relaxation": {"source": "a calculated one from the Alexandria database", "space_group": "P-31c", "cell": {"a": 5.344, "c": 9.645}, "sites": [["Ag", "2b", 0, 0, 0], ["Cr", "2c", "1/3", "2/3", 0.25], ["Np", "2d", "2/3", "1/3", 0.25], ["O", "12i", 0.0048, 0.3663, 0.1402]]}}, "notes_on_the_results": {"notes": ["The states at the Fermi level are averaged over about 0.1 eV. Its bands overlap so little that this average may be what gives it most of them, so they and the Sommerfeld coefficient are only rough.", "Through its 6 O, Ag shares corners with 6 Cr and 6 Np. Through its 6 O, Cr shares edges with 3 Np, and corners with 6 Ag. Through its 6 O, Np shares edges with 3 Cr, and corners with 6 Ag.", "The formation energy is relative to fcc Ag, antiferromagnetic bcc Cr, α-Np and O₂ molecules.", "It has no gap, as the valence and conduction bands overlap, by at least 0.17 eV. r²SCAN puts the filled 5f levels of neptunium too high and the empty ones too low, which can close a gap, and then makes its magnetic order unreliable.", "With spin–orbit coupling it has no gap, as the valence and conduction bands, of both spins together, overlap by at least 0.16 eV. Without it there is none, as they overlap by at least 0.17 eV. The two overlaps come from different k-points, so a change in them needn't all be the coupling's."]}, "run_times": {"relaxation_and_ground_state": ["The learned potential PET-OMat, first guess at the structure, which DFT may not use (18 atoms): 11 s on 4 vCPUs (AMD EPYC).", "r²SCAN single point, 6 runs (18 atoms): from 32 s (150 k-points, light settings) to 65 s (150 k-points, spin-polarised, light settings) on 4 vCPUs (Intel Xeon), summing to 5.8 min.", "r²SCAN single point, 37 runs (spin-polarised): from 17 s (18 atoms, 144 k-points, light settings) to 5.6 min (36 atoms, 96 k-points, light settings) on 16 vCPUs (Intel Xeon), summing to 55 min.", "r²SCAN relaxation, 2 runs (18 atoms, 196 k-points, spin-polarised): 1.9 min (6 steps) and 2.0 min (7 steps) on 16 vCPUs (Intel Xeon).", "r²SCAN single point with band energies, 6 runs (18 atoms, 600 k-points, spin-polarised): from 25 s (bands at 30 k-points) to 1.9 min (bands at 443 k-points) on 16 vCPUs, summing to 7.3 min.", "r²SCAN single point with density of states (18 atoms, 108 k-points, 864-point k-mesh for the density of states, spin-polarised): 34 s on 16 vCPUs (Intel Xeon).", "r²SCAN+SOC single point with density of states (18 atoms, 108 k-points, 864-point k-mesh for the density of states): 2.1 min on 16 vCPUs (AMD EPYC).", "r²SCAN+SOC single point with band energies (18 atoms, 108 k-points, bands at 19 k-points): 2.9 min on 16 vCPUs (Intel Xeon).", "Together these used 20 vCPU-hours."]}}